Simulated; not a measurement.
{"formula": "La2MgO4", "space_group": "I4/mmm", "property": "electronic permittivity and Born charges", "method": {"name": "HSE06 perturbation theory, with the ions held, on the structure from r²SCAN", "program": "dft", "known_error": "In our tests of HSE06 on 19 crystals without moments, the electronic permittivity was typically 2% from the measured one, and at worst 35% too low."}, "notes": ["The indices and the reflectance, at normal incidence, hold well below the gap and above the vibrations, and the polarisability is by Clausius and Mossotti's relation. A single permittivity is a mean over directions, and the single index and the reflectance follow from the mean electronic permittivity. The principal indices are listed lowest first, and the birefringence is their spread.", "Tensors have x along a and y in the plane of a and b, and a Born tensor is that of the atom at its site's listed position, with a row for each direction of the field. An element's sites are numbered in the structure's order.", "The structure's stability wasn't tested in HSE06.", "The remaining notes are on the crystal's structure and ground state.", "The gap in r²SCAN is typically 20 to 30% too narrow, by our tests."], "caution": "The crystal's structure or ground state is in some doubt; see the notes after the results.", "structure": {"cell": {"a": 3.892, "c": 12.539}, "sites": [["La", "4e", 0, 0, 0.363], ["Mg", "2a", 0, 0, 0], ["O", "4c", 0, 0.5, 0], ["O", "4e", 0, 0, 0.1773]], "relaxed_in": "r²SCAN", "starting_structure": "a calculated one from the Alexandria database"}, "values": {"electronic_permittivity": 4.25, "refractive_index": 2.06, "principal_refractive_indices": [2.027, 2.027, 2.128], "birefringence": 0.101, "reflectance_below_the_gap": 0.12, "electronic_polarisability_Å3_per_formula_unit": 11.8, "electronic_permittivity_tensor": [[4.11, 0, 0], [0, 4.11, 0], [0, 0, 4.53]], "born_charges_e": [{"site": "La", "mean": 4.08, "tensor": [[3.76, 0, 0], [0, 3.76, 0], [0, 0, 4.71]]}, {"site": "Mg", "mean": 1.93, "tensor": [[1.86, 0, 0], [0, 1.86, 0], [0, 0, 2.08]]}, {"site": "O1", "mean": -2.46, "tensor": [[-2.84, 0, 0], [0, -1.88, 0], [0, 0, -2.66]]}, {"site": "O2", "mean": -2.58, "tensor": [[-2.33, 0, 0], [0, -2.33, 0], [0, 0, -3.08]]}]}, "ground_state": {"method": "r²SCAN", "program": "dft", "energy_above_hull_meV_per_atom": 42, "magnetic_order": "none"}, "notes_on_the_results": {"notes": ["The remaining notes are on the crystal's structure and ground state.", "Another structure of this formula, one from the Materials Project in space group Cmce, lies 7 meV per atom below the crystal."]}, "run_times": {"this_property": ["HSE06 single point (7 atoms, 75 k-points): 8 s on 16 vCPUs (AMD EPYC).", "HSE06 DFPT permittivity and Born charges with their ground state (7 atoms, 75 k-points, 144-point k-mesh for the field's response in a reduced basis, 1,008-point k-mesh for the sum of the electric susceptibility, 3×3×3 k-mesh for the exact exchange in that response): 8.9 min on 16 vCPUs (AMD EPYC).", "Together these used 2.4 vCPU-hours."]}}